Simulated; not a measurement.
{"formula": "NaSi3BO8", "space_group": "P-1", "property": "relaxed structure and ground state", "method": {"name": "LDA", "program": "dft", "in_general": "The crystal is relaxed with density functional theory in a plane-wave PAW code, using LDA, the local density approximation, with spin. DFT starts from a learned potential's guess (PET-MAD or PET-OMat) where that lies near the starting structure, and from the starting structure too where the guess goes far. A few collinear magnetic orders are tried wherever a moment survives, and the relaxation keeps the starting symmetry unless such an order lowers it. All this is at 0 K, for perfectly ordered crystals, without zero-point energy, spin–orbit coupling, a Hubbard U or long-range dispersion forces.", "caveats": ["Its PAW files were made for PBE, and in tests two programs' LDA formation energies typically differed by 0.01 eV per atom, and by 0.02 in oxides."]}, "structure": {"cell": {"a": 6.766, "b": 7.112, "c": 7.379, "alpha": 115.58, "beta": 100.5, "gamma": 107.28}, "sites": [["Na", "2i", 0.1323, 0.263, 0.2461], ["Si", "2i", 0.2085, 0.815, 0.1956], ["Si", "2i", 0.3163, 0.7986, 0.6001], ["Si", "2i", 0.3529, 0.541, 0.8159], ["B", "2i", 0.2209, 0.1691, 0.8545], ["O", "2i", 0.0028, 0.1405, 0.8742], ["O", "2i", 0.1966, 0.7051, 0.3478], ["O", "2i", 0.2104, 0.937, 0.755], ["O", "2i", 0.2333, 0.6454, 0.9802], ["O", "2i", 0.2721, 0.2714, 0.7281], ["O", "2i", 0.272, 0.5619, 0.6042], ["O", "2i", 0.3822, 0.3116, 0.0766], ["O", "2i", 0.4198, 0.0631, 0.328]], "relaxed_in": "LDA", "starting_structure": "a measured one from the Crystallography Open Database", "before_relaxation": {"space_group": "P-1", "cell": {"a": 6.808, "b": 7.206, "c": 7.439, "alpha": 115.3, "beta": 100.71, "gamma": 106.94}, "sites": [["Na", "2i", 0.133, 0.2657, 0.2507], ["Si", "2i", 0.2097, 0.8155, 0.1962], ["Si", "2i", 0.3203, 0.8046, 0.601], ["Si", "2i", 0.3544, 0.5492, 0.8202], ["B", "2i", 0.2215, 0.1737, 0.8505], ["O", "2i", 0.0037, 0.144, 0.8714], ["O", "2i", 0.206, 0.7088, 0.3492], ["O", "2i", 0.2116, 0.9438, 0.746], ["O", "2i", 0.2336, 0.651, 0.9812], ["O", "2i", 0.2733, 0.2833, 0.7303], ["O", "2i", 0.2757, 0.5744, 0.6118], ["O", "2i", 0.3829, 0.309, 0.0718], ["O", "2i", 0.4171, 0.0601, 0.3241]]}}, "values": {"volume_Å3_per_atom": 10.97, "density_g_per_cm3": 2.86, "formation_energy_eV_per_atom": -2.973, "band_gap_eV": 5.3, "least_direct_gap_eV": 5.41, "magnetic_order": "none"}, "measured": ["Measured at an unlisted temperature: a = 6.808 Å, b = 7.206 Å, c = 7.439 Å, α = 115.30°, β = 100.71° and γ = 106.94° (Fleet, American Mineralogist 77, 76, 1992; COD 9001401). The relaxed volume is 3.2% smaller. In the measured cell, the relaxed fractional coordinates put every atom within 0.10 Å of its measured place."], "notes_on_the_results": {"notes": ["Relaxed NaSi₃BO₈: space group P-1, 26 atoms in the primitive cell, 10.97 Å³ per atom, 2.86 g/cm³", "Neighbours: Na has 7 O (5 at 2.31 to 2.41 and 2 at 2.77 to 2.85 Å) [1 more O at 3.12 Å]. Si1, Si2 and Si3 have 4 O at 1.59 to 1.64 Å [SiO₄ tetrahedron, angles 103 to 115°]. B has 4 O (1 at 1.44, 1 at 1.46 and 2 at 1.47 Å). O1 has 1 B at 1.47 Å, 1 Si at 1.60 Å (B–O–Si 142°) and 2 Na at 2.38 and 2.41 Å. O2 and O8 have 2 Si at 1.61 to 1.62 Å (136 to 147° apart) and 1 Na at 2.77 to 2.85 Å. O3 and O7 have 1 B at 1.46 to 1.47 Å, 1 Si at 1.59 to 1.61 Å (B–O–Si 134 to 137°) and 1 Na at 2.31 to 2.33 Å. O4 has 2 Si at 1.60 and 1.62 Å (159° apart). O5 has 1 B at 1.44 Å and 1 Si at 1.60 Å (B–O–Si 124°). O6 has 2 Si at 1.63 and 1.64 Å (127° apart) and 1 Na at 2.33 Å. The shortest Na–B distance is 2.89 Å, Si–Si 2.93 Å, Na–Si 3.21 Å and Na–Na 3.51 Å.", "Formation energy: −2.973 eV per atom, from bcc Na (space group Im-3m), Si (space group Fd-3m), α-rhombohedral B (space group R-3m) and O₂ molecules.", "Magnetism: no moments survive from a start with parallel spins.", "Band gap (LDA): 5.30 eV, indirect, from the zone-boundary point k = (0.5, −0.5, 0) to Γ. The least direct gap is 5.41 eV, at Γ. Here k is in the reciprocal axes of the conventional cell."]}, "run_times": {"this_calculation": ["The learned potential PET-MAD, first guess at the structure, which DFT may not use (26 atoms): 19 s on 4 vCPUs (Intel Xeon).", "LDA single point, 2 runs (26 atoms): 12 s (150 k-points) and 18 s (48 k-points, spin-polarised) on 16 vCPUs (Intel Xeon).", "LDA relaxation (26 atoms, 48 k-points, 7 steps): 7 s on 16 vCPUs (Intel Xeon).", "LDA single point with band energies, 2 runs (26 atoms, 36 k-points): 7 s (bands at 29 k-points) and 30 s (bands at 154 k-points) on 16 vCPUs.", "Together these used 21 vCPU-minutes."]}}